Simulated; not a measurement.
{"formula": "VAs3O9", "space_group": "Cc", "property": "band gap", "method": {"name": "HSE06, without phonons or spin–orbit coupling", "program": "dft", "known_error": "In our tests on seven magnetic oxides of Ti or V, HSE06's gap was 0.9 to 2.2 eV wider than the measured one."}, "notes": ["Excitations within a partly filled d shell can absorb light far below this gap.", "Coordinates of k are in the reciprocal axes of the conventional cell.", "The remaining notes are on the crystal's structure and ground state.", "r²SCAN+U can choose the wrong magnetic order, or give one to a crystal that really has none."], "values": {"band_gap_eV": 3.38, "gap_type": "indirect", "valence_top_at": "zone-boundary point k = (0.5, 0.5, 0)", "conduction_bottom_at": "Γ", "least_direct_gap_eV": 3.43, "least_direct_gap_at": "Γ", "sizes_of_the_largest_moments_within_atomic_spheres_μB": {"V": 1.54}}, "structure": {"cell": {"a": 13.674, "b": 6.703, "c": 9.807, "beta": 127.45}, "sites": [["V", "4a", 0, 0.2334, 0], ["As", "4a", 0.1306, 0.4193, 0.8174], ["As", "4a", 0.2605, 0.0446, 0.7709], ["As", "4a", 0.3684, 0.3974, 0.6806], ["O", "4a", 0.0184, 0.3356, 0.8185], ["O", "4a", 0.0993, 0.4659, 0.1458], ["O", "4a", 0.1371, 0.0359, 0.0849], ["O", "4a", 0.2215, 0.4155, 0.4867], ["O", "4a", 0.2352, 0.2272, 0.8732], ["O", "4a", 0.35, 0.1132, 0.4276], ["O", "4a", 0.3558, 0.1563, 0.7323], ["O", "4a", 0.3766, 0.4541, 0.3209], ["O", "4a", 0.4851, 0.3945, 0.6724]], "relaxed_in": "r²SCAN+U (U = 1 eV on V)", "starting_structure": "a calculated one from the Alexandria database"}, "ground_state": {"method": "r²SCAN+U", "program": "dft", "energy_above_hull_meV_per_atom": 34, "band_gap_eV": 1.82, "magnetic_order": "antiferromagnetic"}, "run_times": {"this_property": ["HSE06 single point with band energies (26 atoms, 3×3×3 k-mesh, bands at 5 k-points, spin-polarised): 2.2 min on 16 vCPUs (AMD EPYC)."]}}